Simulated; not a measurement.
{"formula": "Cs2KNaTe2", "space_group": "Ibam", "property": "band gap", "method": {"name": "HSE06, without phonons or spin–orbit coupling, but for the values that name the coupling", "program": "dft", "known_error": "In our tests on 150 semiconductors to which it gave 1 to 4 eV, HSE06 missed the measured gap by 0.3 eV on average, and was up to about 1 eV too narrow in ionic ones."}, "notes": ["The change that spin–orbit coupling makes to the gap is from HSE06 made self-consistent with it.", "In our tests on 16 gaps under 4 eV, HSE06 with the coupling was 0.2 eV narrower than measured on average, and it can be 1 eV narrower in an ionic crystal.", "Coordinates of k are in the reciprocal axes of the conventional cell."], "structure": {"cell": {"a": 7.736, "b": 17.406, "c": 7.64}, "sites": [["Cs", "8j", 0.2515, 0.3259, 0], ["K", "4a", 0, 0, 0.25], ["Na", "4b", 0.5, 0, 0.25], ["Te", "8j", 0.2267, 0.607, 0]], "relaxed_in": "r²SCAN+rVV10", "starting_structure": "a calculated one from the Alexandria database"}, "values": {"band_gap_eV": 2.88, "gap_type": "indirect", "valence_top_at": "zone-boundary point k = (0, 1, 0)", "conduction_bottom_at": "Γ", "least_direct_gap_eV": 2.98, "least_direct_gap_at": "Γ", "band_gap_with_spin_orbit_eV": 2.63, "least_direct_gap_with_spin_orbit_eV": 2.74}, "ground_state": {"method": "r²SCAN+rVV10", "program": "dft", "energy_above_hull_meV_per_atom": 21, "band_gap_eV": 2.56, "band_gap_with_spin_orbit_eV": 2.34, "magnetic_order": "none"}, "run_times": {"this_property": ["HSE06 single point with band energies, 2 runs (12 atoms): 21 s (9 k-points, bands at 1 k-point) and 37 s (3×3×3 k-mesh, bands at 6 k-points) on 16 vCPUs (Intel Xeon).", "HSE06+SOC single point with band energies (12 atoms, 9 k-points, bands at 1 k-point): 58 s on 32 vCPUs (Intel Xeon).", "Together these used 46 vCPU-minutes."]}}